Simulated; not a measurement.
{"formula": "Sr4N2Cl5", "space_group": "Immm", "property": "orbital make-up of the electronic states", "method": {"name": "r²SCAN+rVV10, with Löwdin's projections of the states", "program": "our DFT code", "known_error": "In our tests on 61 crystals, our DFT code and VASP agreed within 0.05 eV on a centre and 1 point on a share nine times in ten, but another choice of orbitals often changes a share by 10 to 60% of itself, and typically moves a centre by 0.1 eV, or by 0.3 for an early metal's d and 0.7 for a metal's p."}, "notes": ["Our DFT code projects the states on free atoms' orbitals, made orthogonal by Löwdin's method, and our own script averages over energy, so counts and shares are approximate.", "A shell's centre is the mean energy of the middle 80% of its filled states, over all its element's atoms, and its marks are the means around their 10% and 90% points. Its count includes its share of the bonds, so a formally empty shell has one too.", "What a shell has below the lowest energy that is counted, as in the 2s bands of N, O and F, is left out, so its count can be short.", "Energies are from the valence-band top, and states are counted down to −12 eV. A shell may have gaps between its marks, so its centre is a mean and needn't be a level. Weight in a distant band can pull a mark far out, and the centre too.", "The shares of the highest filled and the lowest empty state are means over any states that are degenerate with them. Those within 0.3 eV can differ, since a flatter band nearby can outweigh that state.", "The rest of the states lies in shells that aren't named, such as most elements' outer s, or in no orbital, as between the atoms. Most metals' empty p shells aren't projected on, so their neighbours' counts and shares take in part of that weight.", "The empty d shell of Sr is projected on for the shares, and not for the counts.", "The d shell of Sr is wide enough to take in part of the neighbours' states, so its weight in the filled states can be too high.", "The remaining notes are on the crystal's structure and ground state.", "r²SCAN+rVV10 can choose the wrong magnetic order, or give one to a crystal that really has none."], "caution": "The crystal's structure or ground state is in some doubt; see the notes after the results.", "structure": {"cell": {"a": 4.119, "b": 7.594, "c": 17.122}, "sites": [["Sr", "4g", 0, 0.2858, 0], ["Sr", "4i", 0, 0, 0.3166], ["N", "4i", 0, 0, 0.4608], ["Cl", "2b", 0, 0.5, 0.5], ["Cl", "8l", 0, 0.2309, 0.1683]], "relaxed_in": "r²SCAN+rVV10", "starting_structure": "a calculated one, made by putting other elements into a structure from the Materials Project or the Crystallography Open Database and relaxing it with the learned potential PET-OMat"}, "values": {"filled_shells": {"N 2p": {"electrons_per_atom": 4.0, "centre_eV": -4.32, "lower_mark_eV": -7.2, "upper_mark_eV": -0.5}, "Cl 3p": {"electrons_per_atom": 5.7, "centre_eV": -5.03, "lower_mark_eV": -5.8, "upper_mark_eV": -4.3}}, "shares_within_0.3_eV_of_the_valence_band_top_percent": {"N 2p": 67, "Sr 4d": 28, "Cl 3p": 2, "the rest": 3}, "shares_within_0.3_eV_of_the_conduction_band_bottom_percent": {"N 2p": 63, "Sr 4d": 30, "Cl 3p": 3, "the rest": 4}, "shares_of_the_highest_filled_state_percent": {"N 2p": 72, "Sr 4d": 23, "Cl 3p": 2, "the rest": 2}, "shares_of_the_lowest_empty_state_percent": {"N 2p": 58, "Sr 4d": 36, "Cl 3p": 2, "the rest": 3}}, "ground_state": {"method": "r²SCAN+rVV10", "program": "our DFT code", "energy_above_hull_meV_per_atom": 33, "magnetic_order": "antiferromagnetic"}, "notes_on_the_results": {"notes": ["The remaining notes are on the crystal's structure and ground state.", "Where a spin is spread over several atoms, as here, the gap in r²SCAN+rVV10 was typically about half of HSE06's in our tests."]}, "run_times": {"this_property": ["Our DFT code, r²SCAN+rVV10 single point with density of states, 2 runs (22 atoms, 100 k-points, 8×8×8 k-mesh for the density of states, spin-polarised): 1.9 to 2.1 min each on 16 vCPUs (Intel Xeon).", "Of these, the runs added for the analysis of the shells (methods run: r²SCAN+rVV10) used 30 vCPU-minutes.", "Of these, the runs added for the analysis of the band edges (methods run: r²SCAN+rVV10) used 34 vCPU-minutes.", "A calculation may also rest on runs that weren't added for it."]}}